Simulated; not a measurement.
{"material": "PdAl", "family": "compounds of solder joints and wire bonds", "design": {"compound": "PdAl", "pad": "Pd", "solder": "Al"}, "formula": "PdAl", "started_from": "a structure of the plain compound from a list of calculated crystals, which a learned potential may have relaxed", "space_group_of_that_start": "P2_13", "method": "r²SCAN, at 0 K, with the cell and atoms relaxed and without spin–orbit coupling", "check_against_measurements": {"summary": "For plain compounds the change of volume passed its check against diffraction, where differences between two missed by 1.6 percentage points (root mean square, 106 crystals), or 2.1 for those of Fe and Co (19). Differences in the heat missed calorimetry's by 11 kJ for each mole of atoms on 44 crystals, and by 9 on 8 of Fe and Co. Young's modulus was compared with measurements on 15, one of them calculated in another structure, while Fe₃Al, tried later, gave no value. The energy above rivals is unchecked.", "properties": {"change of volume": {"bar": "met", "least_change_taken_as_resolved": "2.2 percentage points"}, "heat of reaction": {"bar": "missed, with an error in a change of 11 kJ for each mole of atoms, against a bar of 8 and 27 for predicting no change", "least_change_taken_as_resolved": "11.1 kJ/mol of atoms"}, "Young's modulus": {"bar": "missed, with an error in a ratio of a factor of 1.33, against a bar of 1.22 and 1.58 for predicting no change", "least_change_taken_as_resolved": "34%"}}}, "warnings": "The compound is in the lowest of the ordered structures that were tried, which isn't always the one that is known, and it may form only when hot or under pressure. Most measured compounds of Cu, Ni, Fe and Co give out more heat than is calculated, so a positive heat needn't mean that one doesn't form. The rivals are the elements and a list of binary compounds, calculated in the same way, with no solid solutions or ternary compounds. Phonons aren't tested.", "volume_change_on_forming_from_the_solid_elements_percent": -6.68, "heat_of_formation_kJ_per_mole_of_atoms": -90.08, "energy_above_its_rivals_kJ_per_mole_of_atoms": -9.72, "rivals_lowest_mixture_by_shares_of_the_atoms": {"Pd2Al3": 0.556, "Pd5Al3": 0.444}, "largest_move_of_an_atom_on_relaxing_angstrom": 0.0, "largest_strain_of_the_cells_shape_percent": 0.0, "passes_the_test_of_stability": true, "test_of_stability": "On relaxing, no atom moves by over 0.6 Å and the cell's shape strains by at most 12%. The crystal also lies at most 5 kJ for each mole of atoms above its rivals, or, if the compound without additives already lies above its own rivals, at most 5 kJ more than that.", "volume_cubic_angstrom_per_atom": 14.387, "density_g_per_cm3": 7.698, "structure_before_relaxing": {"cell_angstrom": [[4.9019, 0.0, 0.0], [0.0, 4.9019, 0.0], [0.0, 0.0, 4.9019]], "symbols": ["Al", "Al", "Al", "Al", "Pd", "Pd", "Pd", "Pd"], "fractional_positions": [[0.84489, 0.84489, 0.84489], [0.65511, 0.15511, 0.34489], [0.34489, 0.65511, 0.15511], [0.15511, 0.34489, 0.65511], [0.1476, 0.1476, 0.1476], [0.3524, 0.8524, 0.6476], [0.6476, 0.3524, 0.8524], [0.8524, 0.6476, 0.3524]]}, "structure_after_relaxing": {"cell_angstrom": [[4.8643, 0.0, 0.0], [0.0, 4.8643, 0.0], [0.0, 0.0, 4.8643]], "symbols": ["Al", "Al", "Al", "Al", "Pd", "Pd", "Pd", "Pd"], "fractional_positions": [[0.84455, 0.84455, 0.84455], [0.65545, 0.15545, 0.34455], [0.34455, 0.65545, 0.15545], [0.15545, 0.34455, 0.65545], [0.14781, 0.14781, 0.14781], [0.35219, 0.85219, 0.64781], [0.64781, 0.35219, 0.85219], [0.85219, 0.64781, 0.35219]]}, "hill_moduli_GPa": {"young": 191.5, "bulk": 165.4, "shear": 73.2}, "elastic_constants_in_the_relaxed_structures_axes_GPa": [[270.5, 112.9, 112.9, 0.0, 0.0, 0.0], [112.9, 270.5, 112.9, 0.0, 0.0, 0.0], [112.9, 112.9, 270.5, 0.0, 0.0, 0.0], [0.0, 0.0, 0.0, 69.8, 0.0, 0.0], [0.0, 0.0, 0.0, 0.0, 69.8, 0.0], [0.0, 0.0, 0.0, 0.0, 0.0, 69.8]], "elasticity": "Voigt order xx, yy, zz, yz, xz, xy, with engineering shears, from stresses under strains of about 1% with the atoms relaxed. The moduli are Hill's means for random grains.", "run_times": ["r²SCAN relaxation of the cell, 2 runs (8 atoms): 8 to 10 s each on 16 vCPUs (AMD EPYC).", "r²SCAN relaxation in a strained cell, 3 runs (8 atoms): 80 to 165 s each on 16 vCPUs (AMD EPYC).", "r²SCAN bands in the DFT code (8 atoms): 11 s on 16 vCPUs (AMD EPYC)."]}